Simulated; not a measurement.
{"formula": "Zr3TiSb4", "space_group": "R3", "property": "Mössbauer parameters", "of": {"nucleus": "121Sb"}, "method": {"name": "r²SCAN", "program": "dft", "known_error": "In our tests its isomer shifts missed 16 measured ones by 0.5 mm/s on average, and its quadrupole couplings missed 83 measured ones of various elements, three of them Sb's, by 10% in the median."}, "notes": ["The parameters are for atoms at rest. Velocities are for the γ ray of 37.13 keV. The coupling is eQVzz, for the ground level's tabulated quadrupole moment Q of −543 mb (Stone, IAEA, INDC(NDS)-0833, 2021). A site's number counts its element's sites in the structure's order.", "The isomer shift is against InSb, from the density at the nucleus by a straight line that is fitted to the measured shifts of 16 sites. In our tests that line put InSb itself at +0.47 mm/s, and not at zero. How well it ranks similar crystals hasn't been tested.", "Spin–orbit coupling is left out, which can move the gradients at and beside Sb. In our tests it moved some heavy elements' by next to nothing, and Bi's in Bi₂Se₃ by over half."], "structure": {"cell": {"a": 7.951, "c": 9.691}, "sites": [["Zr", "9b", 0.0245, 0.7619, 0], ["Ti", "3a", 0, 0, 0.5218], ["Sb", "3a", 0, 0, 0.227], ["Sb", "9b", 0.1056, 0.3935, 0.4319]], "relaxed_in": "r²SCAN", "starting_structure": "a calculated one from the Open Quantum Materials Database"}, "values": {"sites": {"Sb1": {"isomer_shift_mm_per_s": 1.0, "quadrupole_coupling_mm_per_s": 1.26, "Vzz_1e21_V_per_m2": -2.87, "asymmetry": 0, "Vzz_axis": "along c (towards a neighbouring Ti)"}, "Sb2": {"isomer_shift_mm_per_s": 0.83, "quadrupole_coupling_mm_per_s": 3.67, "Vzz_1e21_V_per_m2": -8.36, "asymmetry": 0.56, "Vzz_axis": "at 34° to its shortest bond (to Zr)"}}, "mean_isomer_shift_mm_per_s": 0.87}, "ground_state": {"method": "r²SCAN", "program": "dft", "energy_above_hull_meV_per_atom": 34, "magnetic_order": "none"}, "notes_on_the_results": {"notes": ["By Löwdin's projections, Sb1's valence shell holds 1.56 s and 3.61 p electrons, of which the p orbital along the axis of Vzz holds 1.22 electrons, and the two across it 1.20 each on average; Sb2's valence shell holds 1.57 s and 3.61 p electrons, of which the p orbital along the axis of Vzz holds 1.23 electrons, and the two across it 1.19 each on average. These counts move charge from anions to cations, so they compare only between sites with like neighbours, and to about 0.03 electron. In our tests an imbalance of under 0.2 electron followed the gradient poorly. In a few test crystals an s electron was worth about −19 mm/s of shift, and a p electron +1."]}, "run_times": {"this_property": ["r²SCAN single point with electric field gradients, 2 runs (8 atoms): 21 s (1,024 k-points) and 31 s (2,662 k-points) on 16 vCPUs (AMD EPYC).", "r²SCAN single point (8 atoms, 500 k-points): 48 s on 4 vCPUs (AMD EPYC).", "Together these used 17 vCPU-minutes."]}}